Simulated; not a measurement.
{"formula": "SrAcAgSe3", "space_group": "P2_1/m", "property": "Bader charges", "method": {"name": "r²SCAN+rVV10, with Bader's analysis of the density", "program": "our DFT code", "known_error": "In our tests on over 100 crystals, our DFT code's and VASP's mean charges of an element differed by 0.01 e in the median, and by about 0.3 e at most, in perchlorates, where our DFT code's match a calculation with all the electrons."}, "notes": ["Sites are numbered by element in the order of the structure's list, and are given only where an element's atoms differ by 0.05 e or more.", "A Bader charge is not an oxidation state: in a salt it's usually smaller, and in an alloy it also counts how the atoms share the space.", "Our own script averages the atoms' charges, and gives any maximum of the density on a bond between two like atoms of a non-metal or metalloid to those atoms.", "The values leave out spin–orbit coupling.", "The remaining notes are on the crystal's structure and ground state.", "r²SCAN+rVV10 puts Cu's and Ag's filled d levels too high, so such a compound's gap is typically 0.6 to 1.1 eV too narrow, and can close."], "structure": {"cell": {"a": 8.952, "b": 4.312, "c": 9.375, "beta": 100.81}, "sites": [["Ag", "2e", 0.0846, 0.25, 0.0759], ["Sr", "2e", 0.1749, 0.25, 0.7245], ["Ac", "2e", 0.6683, 0.25, 0.681], ["Se", "2e", 0.0953, 0.25, 0.3651], ["Se", "2e", 0.5832, 0.25, 0.3406], ["Se", "2e", 0.7688, 0.25, 0.0123]], "relaxed_in": "r²SCAN+rVV10", "starting_structure": "a calculated one from the Alexandria database"}, "values": {"mean_charges_e": {"Ag": 0.14, "Sr": 1.54, "Ac": 1.98, "Se": -1.22}, "charges_of_unlike_sites_e": {"Se1": -1.28, "Se2": -1.39, "Se3": -0.99}, "mean_basin_volumes_Å3": {"Ag": 20.4, "Sr": 20.1, "Ac": 25.3, "Se": 37.0}}, "ground_state": {"method": "r²SCAN+rVV10", "program": "our DFT code", "energy_above_hull_meV_per_atom": 64, "magnetic_order": "none"}, "run_times": {"this_property": ["Our DFT code, r²SCAN+rVV10 single point with Bader charges (12 atoms, 120 k-points): 25 s on 16 vCPUs (Intel Xeon)."]}}